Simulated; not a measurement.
{"material": "amorphous Bi₅₃Ti₃₀Si₁₇ oxide", "family": "optical oxide films and glasses", "design": {"base": "Bi", "second": "Ti", "second_percent": 30, "third": "Si", "third_percent": 17, "fourth": null, "fourth_percent": 0}, "nominal_atomic_percent": {"Bi": 19.38, "O": 63.44, "Si": 6.22, "Ti": 10.97}, "method": "The learned potential PET-MAD-S 1.6 cooled 6 melts of about 100 atoms (starting temperature 3600 to 4000 K) at 79 to 89 K/ps, with its pressure corrected to DFT's, to 45% of their starting temperature, and then to 300 K in a few ps. r²SCAN+rVV10 then relaxed each glass's atoms and volume at 0 K. Springs kept the hot anions from pairing. So fast a quench leaves more disorder than a real glass has, and the composition may really crystallise or unmix. VASP then calculated the cells in r²SCAN+rVV10 at one k-point, without spin. A cell counts as relaxed if no force is over 0.15 eV/Å. A learned potential proposes how the ions follow a strain or a field, and directions in which it slides are pinned. That can leave one cell's modulus a fifth too high. The moduli are Voigt's averages, an upper bound. Neighbours are counted within 1.32 times the cation's usual distance to its three nearest anions, and their means are over the cations. The mean bond length averages each kind of bond's median. The formation energy is from the elements' crystals and molecules, whose runs had their own cutoff and k-meshes, with no correction. The electrons' responses are plain r²SCAN's. ε∞ and the Born charges are from our DFT code, by perturbation theory on a 3×3×3 mesh, and the ions' part of κ from its r²SCAN+rVV10 forces at one k-point. For the charges and the ions' part, our DFT code first relaxed each cell's atoms and volume again, in r²SCAN+rVV10. ε∞, the other values and any relaxed structure shown are of the cells as VASP had relaxed them. The spectrum is VASP's, of independent electrons on a 2×2×2 mesh, with the empty bands raised by HSE06's shift. Tauc's line is fitted where α is 30,000 to 200,000 per cm, and no gap is given where it ends well below the cells' lowest transitions. The index is at 633 nm, from our DFT code's ε∞, with that spectrum's dispersion.", "check_against_measurements": {"summary": "Against measurements on dense films and bulk glasses of oxides and oxynitrides, this method's mean error, and its root-mean-square error in a change, were: density 1% low and 5% (45 cases); Young's modulus 18% low and 21% (29 cases); index 1% high and 3% (34 cases); dielectric constant κ 3% low and 37% (76 cases); Tauc gap 13% low and 23% (31 cases, and 1 with no value). Over amorphous materials of all sorts, they were 1% high and 2% for 50 bond lengths, and 1% high and 13% for 53 coordination numbers. No formation energy or thermal conductivity was compared. Those cases had ε∞, the Born charges and the forces from VASP, so the index and κ with our DFT code's haven't been compared with measurements.", "properties": {"density": {"bar": "met", "least_change_taken_as_resolved": "12%"}, "Young's modulus": {"bar": "missed, with an error in a change of 21% (23% among films), against a bar of 11% and 64% for predicting no change", "least_change_taken_as_resolved": "26%"}, "refractive index": {"bar": "missed, with an error in a change of 4.1% among films, against a bar of 3.5% and 19% for predicting no change", "least_change_taken_as_resolved": "7%"}, "dielectric constant κ": {"bar": "missed, with an error in a change of 37% (45% among films), against a bar of 15% and 90% for predicting no change", "least_change_taken_as_resolved": "57%"}, "Tauc gap": {"bar": "missed, with an error in a change of 23%, against a bar of 9% and 39% for predicting no change", "least_change_taken_as_resolved": "26%"}, "mean bond length": {"bar": "missed, with an error in a change of 2.7% among films, against a bar of 2% and 22% for predicting no change", "least_change_taken_as_resolved": "4%"}, "mean coordination number": {"bar": "missed, with an error in a change of 13% (15% among films), against a bar of 10% and 69% for predicting no change", "least_change_taken_as_resolved": "17%"}}}, "density_g_per_cm3": {"mean": 6.527, "standard_error": 0.077, "cells": 6}, "youngs_modulus_gpa": {"mean": 65.416, "standard_error": 2.606, "cells": 6}, "refractive_index": {"mean": 2.231, "standard_error": 0.021, "cells": 4}, "static_dielectric_constant": {"mean": 24.154, "standard_error": 1.772, "cells": 4}, "tauc_gap_ev": {"mean": 3.717, "standard_error": 0.049, "cells": 4}, "mean_coordination": {"mean": 5.233, "standard_error": 0.072, "cells": 6}, "mean_bond_length_angstrom": {"mean": 2.112, "standard_error": 0.008, "cells": 6}, "formation_energy_ev_per_atom": {"mean": -2.301, "standard_error": 0.009, "cells": 6}, "reuss_lower_bound_on_youngs_modulus_gpa": 57.651, "neighbours": {"Bi": {"O": {"number": 5.647, "median_distance_angstrom": 2.324}}, "O": {"Bi": {"number": 1.724, "median_distance_angstrom": 2.324}, "Si": {"number": 0.392, "median_distance_angstrom": 1.634}, "Ti": {"number": 0.9, "median_distance_angstrom": 1.915}}, "Si": {"O": {"number": 4.027, "median_distance_angstrom": 1.634}}, "Ti": {"O": {"number": 5.182, "median_distance_angstrom": 1.915}}}, "spectrum": {"note": "Near and below the gap it includes the defect states that so fast a quench leaves.", "photon_energy_ev": [2.7, 3.2, 3.7, 4.2, 4.7, 5.2, 5.7, 6.2, 6.7], "epsilon_2": [0.0, 0.0, 0.019, 0.533, 1.819, 3.425, 5.083, 5.726, 6.108]}, "notes_on_the_results": {"remarks": ["Cell 1's response to a field is kept, but is doubtful. Our DFT code's relaxation rearranged it, moving an atom by 1.1 Å, so the ions' part of its κ is of a different structure from its other values.", "HSE06's highest filled and lowest empty levels at Γ, which may be a defect's, lie 3.64, 3.87, 3.75, 3.99 eV apart in the cells. It puts the six levels on each side of the gap 0.94 eV further apart, on average, than r²SCAN does.", "Tauc's line is fitted to the cells' mean r²SCAN spectrum of independent electrons, raised by that much, where α is 30,000 to 200,000 cm⁻¹. α first reaches 10,000 cm⁻¹ at 3.95 eV and 100,000 cm⁻¹ at 4.50 eV.", "The cells' own indices are 2.277, 2.226, 2.242, 2.178, and those cells' mean density is 6.483 g/cm³."]}, "run_times": ["r²SCAN response to a field in our DFT code, 8 runs (96 to 104 atoms): 32 to 43 s each on one H100.", "r²SCAN+rVV10 relaxation in our DFT code, 4 runs (96 to 104 atoms): 54 to 683 s each on 8 vCPUs (AMD EPYC, Intel Xeon).", "r²SCAN+rVV10 force constants in our DFT code, along moves proposed by the learned potential PET-MAD-S 1.6, 4 runs (96 to 104 atoms): 415 to 1,016 s each on 8 vCPUs (Intel Xeon)."]}